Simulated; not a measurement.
{"formula": "Sr2Au3", "space_group": "R-3m", "property": "orbital make-up of the electronic states", "method": {"name": "r²SCAN, with Löwdin's projections of the states", "program": "our DFT code", "known_error": "In our tests on 61 crystals, our DFT code and VASP agreed within 0.05 eV on a centre and 1 point on a share nine times in ten, but another choice of orbitals often changes a share by 10 to 60% of itself, and typically moves a centre by 0.1 eV, or by 0.3 for an early metal's d and 0.7 for a metal's p."}, "notes": ["Our DFT code projects the states on free atoms' orbitals, made orthogonal by Löwdin's method, and our own script averages over energy, so counts and shares are approximate.", "A shell's centre is the mean energy of the middle 80% of its filled states, over all its element's atoms, and its marks are the means around their 10% and 90% points. Its count includes its share of the bonds, so a formally empty shell has one too.", "Energies are from the Fermi level, and states are counted down to −12 eV. A shell may have gaps between its marks, so its centre is a mean and needn't be a level. Weight in a distant band can pull a mark far out, and the centre too.", "Densities of states are of both spins, and are converged to about 5%, except beside narrow peaks and in dips. Those at the Fermi level are averaged over about 0.1 eV, so beside a steep edge they take in its tail.", "The empty d shell of Sr is projected on for the shares, and not for the counts.", "The d shell of Sr is wide enough to take in part of the neighbours' states, so its weight at the Fermi level can be too high.", "These states are calculated without spin–orbit coupling, which would split Au 5d."], "caution": "Some of these results are doubtful; see the notes after them.", "structure": {"cell": {"a": 4.725, "c": 21.955}, "sites": [["Sr", "6c", 0, 0, 0.4124], ["Au", "3a", 0, 0, 0], ["Au", "6c", 0, 0, 0.162]], "relaxed_in": "r²SCAN", "starting_structure": "a calculated one from the Alexandria database"}, "values": {"filled_shells": {"Au 5d": {"electrons_per_atom": 9.9, "centre_eV": -4.48, "lower_mark_eV": -5.6, "upper_mark_eV": -3.3}}, "states_at_the_fermi_level_per_eV_per_atom": 0.49, "mean_states_per_eV_per_atom_in_ranges_from_the_fermi_level": {"−1.5 to 0 eV": 0.28, "−0.3 to 0 eV": 0.49, "0 to 0.3 eV": 0.37, "0 to 1.5 eV": 0.61}, "shares_at_the_fermi_level_percent": {"Sr 4d": 46, "Au 5d": 6, "the rest": 48}, "states_at_the_fermi_level_per_eV_per_atom_of_its_element": {"Sr 4d": 0.56, "Au 5d": 0.05}}, "ground_state": {"method": "r²SCAN", "program": "our DFT code", "energy_above_hull_meV_per_atom": 51, "magnetic_order": "none"}, "notes_on_the_results": {"notes": ["Within 1.5 eV of the Fermi level the density of states, per eV and atom and averaged over about 0.1 eV, is highest (1.03) at +1.40 eV. Within 1.5 eV of the Fermi level it is lowest (0.14) at −1.25 eV.", "The rest of the states lies in shells that aren't named, such as most elements' outer s, or in no orbital, as between the atoms. At the Fermi level it is so large that the named shells are a poor description. Most metals' empty p shells aren't projected on, so their neighbours' counts and shares take in part of that weight.", "The remaining notes are on the crystal's structure and ground state.", "Another structure of this formula, one from Alexandria in space group Cmcm, lies 41 meV per atom below the crystal."]}, "run_times": {"this_property": ["Our DFT code, r²SCAN single point with density of states, 2 runs (5 atoms, 9×9×9 k-mesh, 16×16×16 k-mesh for the density of states): 9 s each on 16 vCPUs (AMD EPYC).", "Of these, the runs added for the analysis of the shells (methods run: r²SCAN) used 2.4 vCPU-minutes.", "Of these, the runs added for the analysis of the Fermi level (methods run: r²SCAN) used 2.4 vCPU-minutes.", "A calculation may also rest on runs that weren't added for it."]}}